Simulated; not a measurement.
{"formula": "Zr2CrSi2", "space_group": "P4/mbm", "property": "altermagnetism and spin splitting", "method": {"name": "r²SCAN", "program": "dft", "known_error": "Its classing of a given order agreed with a second analysis for all 137 antiferromagnets in our tests, so it is as sure as the calculated order and structure."}, "notes": ["The remaining notes are on the crystal's structure and ground state.", "r²SCAN puts the magnetic metals Cr, Fe and Co too low in energy beside many of their compounds, so one that has been made can seem unstable, most of all where that element is among its competing phases.", "r²SCAN can give a metal moments that are too large, or that the real one lacks, and can choose the wrong order."], "caution": "The crystal's structure or ground state is in some doubt; see the notes after the results.", "values": {"is_altermagnet": false, "largest_spin_moment_within_a_sphere_μB": 2.83, "best_other_order_less_best_altermagnet_meV_per_magnetic_atom": -71}, "structure": {"cell": {"a": 6.568, "c": 3.971}, "sites": [["Zr", "4g", 0.1732, 0.6732, 0], ["Cr", "2b", 0, 0, 0.5], ["Si", "4h", 0.3694, 0.8694, 0.5]], "relaxed_in": "r²SCAN", "starting_structure": "a calculated one from the Alexandria database"}, "ground_state": {"method": "r²SCAN", "program": "dft", "energy_above_hull_meV_per_atom": 95, "magnetic_order": "antiferromagnetic"}, "notes_on_the_results": {"notes": ["In the calculated order, spins are parallel out to 3.97 Å, and opposed in half of the Cr–Cr pairs at 4.64 Å and in half at 6.11 Å. The real crystal's pattern can be another.", "It isn't an altermagnet, since a translation takes one spin's atoms to the other's, which makes the two spins' bands the same at every k-point. Of the orders that were searched, the best altermagnet lies 71 meV per Cr higher. That compares the best order of each sort on the structure and k-points of the search's rougher runs, and so leaves out what each gains by relaxing.", "The remaining notes are on the crystal's structure and ground state.", "In its magnetic order, a distortion strains the crystal by up to 0.3%, which is averaged out in the structure that is given."]}}